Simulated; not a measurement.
{"formula": "Mg3ZrFe8", "space_group": "R3m", "property": "relaxed structure and formation energy", "method": {"name": "r²SCAN", "program": "dft", "known_error": "On magnetic metals in our tests, it missed measured formation enthalpies by 0.08 eV per atom and volumes by 2% on average. Its competing phases and elements may have used any of our builds. Put on one zero, their energies agreed within 0.13 meV per atom in nine of ten, but about one magnetic run in fifty ended in another state."}, "notes": ["A learned potential took the relaxation's first steps, and DFT finished it. No distortion of lower symmetry was looked for, except any that an order of spins or orbitals brings, so the crystal may be unstable against one.", "The hull is built from a list of measured and predicted phases of these elements, in the same method. Most of those were relaxed by a learned potential and then loosely by DFT, which in a few left the potential's cell as it was.", "In our tests the cohesive energies of 22 transition metals missed by 0.4 eV per atom on average, and a compound carries its elements' errors in proportion.", "The states at the Fermi level are averaged over about 0.1 eV.", "A label such as Mg1 counts that element's sites, in the structure's order.", "The formation energy is relative to hcp Mg, ω-Zr (lower in r²SCAN than its usual form) and ferromagnetic bcc Fe.", "Our list of phases has no other structure of this formula, so none was compared.", "r²SCAN puts the magnetic metals Cr, Fe and Co too low in energy beside many of their compounds, so one that has been made can seem unstable, most of all where that element is among its competing phases. In our tests, the formation energies of CoSb, Co₂P, Zr₂Co, HfCo₂, FeGe, FeSi and Cr₃Si lay about 0.1 to 0.2 eV per atom above measured ones, but those of Pt's alloys with Cr or Fe (CrPt₃, FePt, FePt₃ and Fe₃Pt) lay about as far below.", "r²SCAN can give a metal moments that are too large, or that the real one lacks, and can choose the wrong order."], "values": {"formation_energy_eV_per_atom": 0.055, "energy_above_hull_meV_per_atom": 112, "cohesive_energy_eV_per_atom": 3.96, "band_gap_eV": 0.0, "states_at_fermi_level_per_eV_per_atom": 0.75, "unenhanced_sommerfeld_coefficient_mJ_per_K2_per_mol_of_atoms": 1.78, "density_g_per_cm3": 5.84, "volume_Å3_per_atom": 14.47, "magnetic_order": "ferrimagnetic", "kind_of_order_is_decided_in_this_method": true, "net_moment_μB_per_formula_unit": 18.04, "dimensions_of_bonding": 3, "is_polar": true, "nearest_neighbours_Å": {"Fe–Fe": 2.47, "Mg–Fe": 2.88, "Zr–Fe": 2.91}, "neighbours": {"Mg1": "12 Fe (6 at 2.90, 3 at 2.92 and 3 at 2.95 Å), 1 Mg at 3.03 Å and 3 Zr at 3.06 Å", "Mg2": "12 Fe (3 at 2.90, 3 at 2.91 and 6 at 2.92 Å) and 4 Mg at 3.03 Å", "Mg3": "12 Fe (3 at 2.88, 3 at 2.91 and 6 at 2.93 Å), 3 Mg at 3.03 Å and 1 Zr at 3.06 Å", "Zr": "12 Fe (9 at 2.91 and 3 at 2.93 Å) and 4 Mg at 3.06 Å", "Fe1": "6 Fe (3 at 2.48 and 3 at 2.50 Å), 3 Zr at 2.91 Å and 3 Mg at 2.92 Å [icosahedron]", "Fe2": "6 Fe (3 at 2.47 and 3 at 2.49 Å) and 6 Mg at 2.91 Å [icosahedron]", "Fe3": "6 Fe (1 at 2.47, 3 at 2.48 and 2 at 2.49 Å), 4 Mg (1 at 2.90, 2 at 2.93 and 1 at 2.95 Å) and 2 Zr at 2.91 Å [icosahedron]", "Fe4": "6 Fe (2 at 2.48, 3 at 2.49 and 1 at 2.50 Å), 5 Mg (1 at 2.88, 2 at 2.90 and 2 at 2.92 Å) and 1 Zr at 2.93 Å [icosahedron]"}, "lowest_mixture_of_other_formulas": [{"formula": "ZrFe5", "space_group": "F-43m", "share_of_atoms": 0.5, "formation_energy_eV_per_atom": -0.113, "structure_is_by_analogy": true}, {"formula": "Fe", "share_of_atoms": 0.25}, {"formula": "Mg", "share_of_atoms": 0.25}], "energy_above_that_mixture_meV_per_atom": 112}, "structure": {"cell": {"a": 4.969, "c": 24.361}, "sites": [["Mg", "3a", 0, 0, 0], ["Mg", "3a", 0, 0, 0.1242], ["Mg", "3a", 0, 0, 0.4972], ["Zr", "3a", 0, 0, 0.623], ["Fe", "3a", 0, 0, 0.3105], ["Fe", "3a", 0, 0, 0.8115], ["Fe", "9b", 0.1664, 0.8336, 0.8943], ["Fe", "9b", 0.1671, 0.8329, 0.3946]], "relaxed_in": "r²SCAN", "before_relaxation": {"source": "a calculated one from the Alexandria database", "space_group": "R3m", "cell": {"a": 4.912, "c": 23.972}, "sites": [["Mg", "3a", 0, 0, 0], ["Mg", "3a", 0, 0, 0.1236], ["Mg", "3a", 0, 0, 0.4965], ["Zr", "3a", 0, 0, 0.6225], ["Fe", "3a", 0, 0, 0.3108], ["Fe", "3a", 0, 0, 0.8111], ["Fe", "9b", 0.166, 0.834, 0.8937], ["Fe", "9b", 0.1665, 0.8335, 0.3941]]}}, "run_times": {"relaxation_and_ground_state": ["The learned potential PET-OMat, first guess at the structure, which DFT may not use (12 atoms): 14 s on 4 vCPUs (AMD EPYC).", "r²SCAN single point, 2 runs (12 atoms, spin-polarised): 40 s (64 k-points) and 70 s (256 k-points, light settings) on 4 vCPUs (AMD EPYC).", "r²SCAN relaxation, 4 runs (spin-polarised): from 16 s (12 atoms, 256 k-points, 6 steps) to 97 s (12 atoms, 256 k-points, 7 steps) on 16 vCPUs (AMD EPYC), summing to 3.2 min.", "r²SCAN single point, 9 runs (12 atoms, 256 k-points, light settings): from 16 s to 41 s (spin-polarised) on 4 vCPUs, summing to 4.2 min.", "r²SCAN single point, 14 runs (spin-polarised): from 13 s (24 atoms, 128 k-points, light settings) to 84 s (24 atoms, 256 k-points) on 16 vCPUs (AMD EPYC), summing to 5.8 min.", "r²SCAN single point with band energies (12 atoms, 512 k-points, bands at 150 k-points, spin-polarised): 37 s on 16 vCPUs (AMD EPYC).", "Together these used 3.0 vCPU-hours."]}}